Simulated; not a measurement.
{"formula": "Sc5ZrCo6", "space_group": "Cmmm", "property": "magnetic moments under pressure", "method": {"name": "r²SCAN, from cells of slightly less and more volume with the shape and atoms relaxed, at 0 K", "program": "dft", "known_error": "In our tests of r²SCAN on three strongly magnetic metals, the net moment's fall with pressure was within 12% of the measured one in two of them, but three times too small in YFe₂, and in 29 crystals whose d ln m/d ln V was 1 or more, another meta-GGA found no magnetic order in half, and typically differed by a factor of two in the rest."}, "notes": ["The remaining notes are on the crystal's structure and ground state.", "r²SCAN can give a metal moments that are too large, or that the real one lacks, and can choose the wrong order."], "structure": {"cell": {"a": 4.455, "b": 13.361, "c": 6.301}, "sites": [["Sc", "2a", 0, 0, 0], ["Sc", "4i", 0, 0.3332, 0], ["Sc", "4j", 0, 0.3314, 0.5], ["Zr", "2d", 0, 0, 0.5], ["Co", "4l", 0, 0.5, 0.2541], ["Co", "8n", 0, 0.1651, 0.2509]], "relaxed_in": "r²SCAN", "starting_structure": "a calculated one from the Alexandria database"}, "values": {"log_moment_slope_with_log_volume": 2.01, "hydrostatic_bulk_modulus_GPa": 107}, "ground_state": {"method": "r²SCAN", "program": "dft", "energy_above_hull_meV_per_atom": 0, "magnetic_order": "ferromagnetic"}, "notes_on_the_results": {"notes": ["With 2% less and more volume (steps of 0.02 in ln V), and the shape and atoms relaxed, in the same magnetic order, the pressure changes by +2.24 and −2.05 GPa, which is a bulk modulus of 107 GPa. Each 1% of volume changes a by 0.34%, b by 0.34% and c by 0.33%.", "The integral of the spin density's size, which is 1.03 μB per atom, changes by −4.01% when squeezed and by +4.03% when stretched, so d ln m/d ln V is 2.01. The net moment changes by +0.031 and −0.038 μB per formula unit."]}, "run_times": {"this_property": ["r²SCAN relaxation in a fixed cell, 8 runs (12 atoms, 480 k-points, spin-polarised): from 18 s (1 step) to 33 s (2 steps) on 16 vCPUs (AMD EPYC), summing to 3.5 min."]}}